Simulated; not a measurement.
{"formula": "TaNbC2", "space_group": "R3m", "property": "plasma frequency and Fermi velocity", "method": {"name": "r²SCAN", "program": "The DFT code and BoltzTraP2 26.3.1", "known_error": "In our tests on 28 metals, its plasma frequencies missed the measured ones by 13% in the median and were mostly too high, most of all in the magnets Fe and FeSn, at 1.7 and 2.6 times the measured."}, "notes": ["BoltzTraP2 interpolated the bands from 3818 irreducible k-points. The sums over the Fermi surface are at 300 K, without spin–orbit coupling. The plasma frequency is Drude's, unscreened. All electrons are taken to have one mean free path λ, which isn't calculated. Correlations that make electrons heavier are left out."], "caution": "Some of these results are doubtful; see the notes after them.", "values": {"plasma_frequency_eV": 1.44, "rms_fermi_velocity_1e5_m_per_s": 3.98, "resistivity_times_mean_free_path_1e-16_ohm_m2": 107, "lowest_plasma_frequency_eV": 0.86, "highest_plasma_frequency_eV": 1.65, "resistivity_times_mean_free_path_along_best_axis_1e-16_ohm_m2": 85.1, "resistivity_times_mean_free_path_along_worst_axis_1e-16_ohm_m2": 226}, "structure": {"cell": {"a": 3.118, "c": 16.231}, "sites": [["Ta", "3a", 0, 0, 0], ["Nb", "3a", 0, 0, 0.1777], ["C", "3a", 0, 0, 0.4193], ["C", "3a", 0, 0, 0.5919]], "relaxed_in": "r²SCAN", "starting_structure": "a calculated one from the Alexandria database"}, "ground_state": {"method": "r²SCAN", "program": "dft", "energy_above_hull_meV_per_atom": 72, "magnetic_order": "none"}, "notes_on_the_results": {"notes": ["The plasma frequency is 1.65 eV in the ab plane and 0.86 along c, with a root mean square of 1.44. On their own k-mesh, these sums have 0.057 states per eV and atom at the Fermi level.", "The resistivity times λ is 85.1 × 10⁻¹⁶ Ω m² in the ab plane and 226 along c, with a harmonic mean of 107.", "In this method it has few carriers, whose number rests on a slight overlap of the bands, so these figures are only rough.", "The remaining notes are on the crystal's structure and ground state.", "The crystal lies 72 meV per atom above another structure of this formula, one from our own calculations in space group P6_3/mmc."]}, "run_times": {"this_property": ["r²SCAN single point with band energies, 5 runs (4 atoms, 1,323 k-points): from 7 s (bands at 169 k-points) to 21 s (bands at 438 k-points) on 4 vCPUs (AMD EPYC), summing to 68 s.", "r²SCAN single point with band energies, 3 runs (4 atoms, 1,323 k-points): from 9 s (bands at 1,248 k-points) to 11 s (bands at 1,909 k-points) on 16 vCPUs (AMD EPYC), summing to 30 s.", "BoltzTraP2, band interpolation and Boltzmann transport, 3 runs (4 atoms, 2 bands): from 4 s (169 irreducible k-points) to 15 s (1,248 irreducible k-points) on 4 vCPUs (AMD EPYC), summing to 23 s.", "BoltzTraP2, band interpolation and Boltzmann transport (4 atoms, 3 bands, 3,818 irreducible k-points): 53 s on 32 vCPUs (AMD EPYC).", "Together these used 42 vCPU-minutes."]}}